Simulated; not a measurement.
{"material": "amorphous Zn₆₆In₁₇W₁₇ oxide", "family": "amorphous oxide semiconductors", "design": {"base": "Zn", "second": "W", "second_percent": 17, "third": "In", "third_percent": 17, "fourth": null, "fourth_percent": 0}, "nominal_atomic_percent": {"In": 7.01, "O": 58.76, "W": 7.01, "Zn": 27.22}, "method": "One cell of this glass, which learned potentials quenched from the melt and DFT then relaxed. One cell's values scatter about the glass's. Springs kept the hot anions from pairing. So fast a quench leaves more disorder than a real glass has, and the composition may really crystallise or unmix. VASP then calculated the cells in r²SCAN+rVV10 at one k-point, without spin. A cell counts as relaxed if no force is over 0.15 eV/Å. A learned potential proposes how the ions follow a strain or a field, and directions in which it slides are pinned. That can leave one cell's modulus a fifth too high. The moduli are Voigt's averages, an upper bound. Neighbours are counted within 1.32 times the cation's usual distance to its three nearest anions, and their means are over the cations. The mean bond length averages each kind of bond's median. The formation energy is from the elements' crystals and molecules, whose runs had their own cutoff and k-meshes, with no correction. The electrons' responses are plain r²SCAN's. ε∞ is from our DFT code, by perturbation theory on a 3×3×3 mesh, with the cells as VASP had relaxed them. The ions' part of κ is VASP's, with Born charges from a finite field at one k-point. The spectrum is VASP's, of independent electrons on a 3×3×3 mesh, with the empty bands raised by HSE06's shift. Tauc's line is fitted where α is 30,000 to 200,000 per cm, and no gap is given where it ends well below the cells' lowest transitions. The index is at 633 nm, from our DFT code's ε∞, with that spectrum's dispersion.", "check_against_measurements": {"summary": "Against measurements on dense films and bulk glasses of oxides and oxynitrides, this method's mean error, and its root-mean-square error in a change, were: density 1% low and 5% (45 cases); Young's modulus 18% low and 21% (29 cases); index 1% high and 3% (34 cases); dielectric constant κ 3% low and 37% (76 cases); Tauc gap 13% low and 23% (31 cases, and 1 with no value). Over amorphous materials of all sorts, they were 1% high and 2% for 50 bond lengths, and 1% high and 13% for 53 coordination numbers. No formation energy or thermal conductivity was compared. Those cases had ε∞ from VASP's finite field at one k-point, so the index and κ with our DFT code's ε∞ haven't been compared with measurements.", "properties": {"density": {"bar": "met", "least_change_taken_as_resolved": "12%"}, "Young's modulus": {"bar": "missed, with an error in a change of 21% (23% among films), against a bar of 11% and 64% for predicting no change", "least_change_taken_as_resolved": "26%"}, "refractive index": {"bar": "missed, with an error in a change of 4.1% among films, against a bar of 3.5% and 19% for predicting no change", "least_change_taken_as_resolved": "7%"}, "dielectric constant κ": {"bar": "missed, with an error in a change of 37% (45% among films), against a bar of 15% and 90% for predicting no change", "least_change_taken_as_resolved": "57%"}, "mean bond length": {"bar": "missed, with an error in a change of 2.7% among films, against a bar of 2% and 22% for predicting no change", "least_change_taken_as_resolved": "4%"}, "mean coordination number": {"bar": "missed, with an error in a change of 13% (15% among films), against a bar of 10% and 69% for predicting no change", "least_change_taken_as_resolved": "17%"}}}, "atoms_in_the_cell": {"In": 8, "O": 61, "W": 7, "Zn": 28}, "density_g_per_cm3": 6.492, "youngs_modulus_gpa": 106.988, "mean_coordination": 4.791, "mean_bond_length_angstrom": 2.005, "formation_energy_ev_per_atom": -1.819, "static_dielectric_constant": 16.413, "refractive_index": 2.133, "tauc_gap_ev": 3.313, "bulk_modulus_gpa": 108.818, "shear_modulus_gpa": 40.036, "electronic_dielectric_constant": 4.33, "hse06_gap_between_levels_at_gamma_ev": 3.252, "failures": [], "structure_from_the_learned_potential": {"cubic_cell_side_angstrom": 10.89, "positions_angstrom": {"In": [[9.737, 3.306, 10.857], [2.584, 7.162, 7.939], [10.4, 8.085, 7.415], [7.858, 10.087, 6.409], [2.073, 6.428, 2.724], [6.538, 8.208, 1.295], [5.375, 1.081, 0.84], [5.882, 1.505, 6.952]], "O": [[5.851, 10.177, 1.804], [8.926, 3.935, 1.887], [6.423, 8.585, 7.406], [0.497, 7.243, 1.501], [4.113, 8.599, 8.9], [8.095, 4.39, 9.943], [0.697, 1.151, 9.634], [0.687, 3.554, 1.06], [10.543, 8.371, 9.555], [6.538, 0.191, 5.157], [1.938, 9.816, 0.194], [2.75, 2.598, 3.563], [3.985, 0.06, 3.77], [10.593, 3.521, 8.934], [6.303, 6.257, 2.055], [4.628, 10.615, 7.105], [1.457, 9.145, 7.807], [0.893, 0.531, 2.279], [10.41, 9.474, 3.572], [0.971, 5.102, 3.944], [7.848, 8.838, 2.989], [10.874, 7.691, 5.29], [8.528, 0.88, 2.431], [8.896, 1.423, 10.436], [8.379, 8.269, 5.563], [2.43, 6.725, 9.929], [2.27, 3.597, 9.371], [10.548, 5.781, 10.403], [1.613, 10.651, 5.406], [0.737, 6.248, 7.467], [4.006, 5.867, 6.871], [7.909, 3.264, 4.68], [5.013, 2.955, 8.336], [3.188, 8.024, 5.984], [5.112, 8.343, 4.343], [6.603, 8.948, 10.156], [2.6, 1.276, 8.032], [8.917, 6.726, 7.891], [2.954, 5.121, 1.358], [5.944, 2.056, 2.602], [1.973, 3.507, 6.742], [9.632, 10.166, 7.576], [5.42, 5.373, 10.178], [3.392, 1.851, 0.549], [8.418, 7.101, 0.575], [8.14, 2.227, 7.16], [6.159, 2.686, 10.569], [9.275, 0.718, 5.242], [2.268, 8.481, 3.108], [10.626, 2.634, 4.263], [9.938, 9.287, 0.919], [4.929, 0.18, 9.795], [3.779, 5.872, 4.027], [9.884, 4.316, 6.228], [6.986, 0.124, 8.149], [6.693, 4.762, 7.684], [9.278, 6.493, 3.334], [5.085, 2.962, 5.636], [4.355, 7.908, 1.228], [6.26, 6.172, 5.49], [10.835, 1.921, 6.968]], "W": [[10.14, 7.469, 0.18], [6.392, 4.105, 9.441], [9.222, 8.159, 3.967], [9.303, 2.671, 5.766], [1.216, 2.53, 8.314], [4.545, 6.844, 5.261], [5.617, 9.594, 8.827]], "Zn": [[4.605, 2.051, 3.948], [4.105, 9.26, 2.672], [1.595, 8.745, 4.92], [0.888, 9.411, 1.902], [2.586, 3.234, 1.725], [8.022, 5.602, 1.968], [7.727, 2.677, 2.712], [2.16, 0.673, 3.736], [4.838, 10.041, 5.269], [1.674, 0.901, 0.515], [1.597, 3.376, 4.871], [3.824, 1.9, 9.493], [0.884, 10.009, 9.452], [10.867, 0.059, 6.291], [1.669, 5.098, 10.598], [2.708, 10.449, 7.099], [8.803, 0.9, 8.641], [0.288, 5.76, 5.647], [7.187, 6.753, 7.235], [6.981, 10.87, 3.26], [9.135, 0.056, 0.785], [10.032, 5.288, 8.396], [10.185, 0.707, 3.427], [4.695, 5.897, 1.084], [3.105, 8.319, 10.725], [3.865, 3.931, 7.012], [10.694, 4.014, 2.772], [6.562, 4.259, 5.76]]}}, "structure_relaxed_by_dft": {"cubic_cell_side_angstrom": 10.863, "positions_angstrom": {"In": [[9.713, 3.297, 10.833], [2.587, 7.15, 7.916], [10.37, 8.058, 7.411], [7.84, 10.062, 6.384], [2.084, 6.416, 2.707], [6.526, 8.176, 1.296], [5.37, 1.083, 0.837], [5.879, 1.51, 6.945]], "O": [[5.857, 10.152, 1.786], [8.909, 3.92, 1.882], [6.381, 8.566, 7.358], [0.496, 7.206, 1.499], [4.091, 8.572, 8.875], [8.086, 4.386, 9.912], [0.69, 1.14, 9.601], [0.683, 3.558, 1.058], [10.512, 8.366, 9.54], [6.513, 0.201, 5.144], [1.932, 9.787, 0.196], [2.744, 2.589, 3.558], [3.97, 0.054, 3.743], [10.551, 3.494, 8.914], [6.282, 6.227, 2.078], [4.621, 10.605, 7.089], [1.446, 9.124, 7.773], [0.871, 0.536, 2.261], [10.393, 9.454, 3.577], [0.986, 5.097, 3.941], [7.824, 8.809, 3.007], [10.85, 7.681, 5.282], [8.499, 0.873, 2.426], [8.866, 1.418, 10.422], [8.374, 8.23, 5.575], [2.393, 6.712, 9.9], [2.264, 3.596, 9.351], [10.5, 5.751, 10.375], [1.614, 10.644, 5.392], [0.741, 6.232, 7.455], [4.009, 5.867, 6.846], [7.888, 3.248, 4.66], [5.008, 2.951, 8.319], [3.199, 8.016, 5.968], [5.1, 8.326, 4.309], [6.596, 8.91, 10.127], [2.605, 1.285, 8.005], [8.884, 6.718, 7.905], [2.954, 5.098, 1.352], [5.915, 2.08, 2.58], [1.968, 3.52, 6.729], [9.606, 10.137, 7.565], [5.416, 5.415, 10.134], [3.381, 1.837, 0.558], [8.372, 7.076, 0.579], [8.12, 2.221, 7.151], [6.125, 2.715, 10.561], [9.246, 0.71, 5.235], [2.265, 8.46, 3.1], [10.605, 2.629, 4.266], [9.897, 9.242, 0.947], [4.924, 0.182, 9.774], [3.78, 5.844, 3.999], [9.838, 4.327, 6.226], [6.973, 0.111, 8.134], [6.68, 4.744, 7.65], [9.279, 6.452, 3.334], [5.071, 2.951, 5.621], [4.351, 7.88, 1.228], [6.271, 6.163, 5.456], [10.814, 1.926, 6.937]], "W": [[10.105, 7.436, 0.179], [6.373, 4.119, 9.413], [9.214, 8.122, 3.969], [9.28, 2.671, 5.749], [1.213, 2.527, 8.285], [4.552, 6.825, 5.233], [5.605, 9.568, 8.803]], "Zn": [[4.598, 2.043, 3.94], [4.088, 9.251, 2.641], [1.612, 8.731, 4.914], [0.881, 9.377, 1.903], [2.577, 3.218, 1.722], [8.0, 5.577, 1.957], [7.697, 2.669, 2.693], [2.144, 0.676, 3.715], [4.81, 10.013, 5.255], [1.663, 0.896, 0.506], [1.603, 3.372, 4.862], [3.819, 1.905, 9.479], [0.874, 9.989, 9.422], [10.844, 0.054, 6.283], [1.653, 5.077, 10.577], [2.708, 10.427, 7.088], [8.785, 0.887, 8.628], [0.294, 5.746, 5.637], [7.17, 6.743, 7.203], [6.975, 10.819, 3.262], [9.108, 0.039, 0.785], [9.985, 5.25, 8.359], [10.153, 0.695, 3.423], [4.693, 5.861, 1.088], [3.106, 8.294, 10.695], [3.867, 3.932, 6.992], [10.659, 4.031, 2.781], [6.549, 4.251, 5.723]]}}, "run_times": ["r²SCAN response to a field in our DFT code, 4 runs (97 to 104 atoms): 28 to 32 s each on one H100."]}